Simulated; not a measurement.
{"formula": "Ba2ReO5", "space_group": "Pnma", "property": "surface energy and band edges", "of": {"face": "(1 0 1)", "termination": "2 O, with Ba at 0.23 Å beneath it as cut"}, "method": {"name": "r²SCAN on a slab, with HSE06 for the band edges that are marked so", "program": "dft", "known_error": "Magnets with a gap are untested, and on ten faces of other crystals ionisation energies were on average 0.8 eV too low in r²SCAN and 0.4 eV off in HSE06, and up to 1.7 and 1.1 too low."}, "notes": ["The slab was started in the crystal's magnetic order, and no other was tried at the face.", "The band edges given are the crystal's own.", "The surface stress is rough: in our test on one face of a metal, it went from 0.8 to 1.9 N/m with the mesh and the thickness.", "The moments are sizes, for each element's outermost atoms, however deep those lie. Each is within a sphere whose radius is about 0.4 of its atom's shortest bond, so a change in that bond at the face changes the value by that alone.", "The cut breaks 20.2 Ba–O (2.71 to 2.91 Å) bonds per nm², for the two new faces together.", "The slab's atoms weren't shaken in DFT, so any distortion that orders the orbitals at the face may have been missed. In our tests with a U on six faces whose ions have a choice of orbitals, shaking lowered two surface energies, by 12 and 23%.", "The slab is bare and stoichiometric. A learned potential (PET-OMat) chose its cut and starting positions, from which r²SCAN relaxed it, with its middle held. A reconstruction may have been missed.", "The values leave out spin–orbit coupling.", "The remaining notes are on the crystal's structure and ground state.", "The magnetic orders were compared without spin–orbit coupling, which is strong on Re, and can change which is lowest.", "r²SCAN can choose the wrong magnetic order, or give one to a crystal that really has none."], "caution": "Some of these results are doubtful; see the notes after them.", "structure": {"cell": {"a": 7.31, "b": 5.817, "c": 11.452}, "sites": [["Ba", "4c", 0.0315, 0.25, 0.2106], ["Ba", "4c", 0.3313, 0.25, 0.9224], ["Re", "4c", 0.3261, 0.25, 0.5646], ["O", "4a", 0, 0, 0], ["O", "4c", 0.226, 0.25, 0.4123], ["O", "4c", 0.4765, 0.25, 0.69], ["O", "8d", 0.1702, 0.0139, 0.6167]], "relaxed_in": "r²SCAN", "starting_structure": "a measured one from the Crystallography Open Database", "slab": {"atoms": 96, "thickness_A": 18.5, "surface_cell": {"a": 5.82, "b": 13.59, "gamma": 90.0}}}, "values": {"surface_energy_J_per_m2": 0.51, "ionisation_energy_eV": 2.28, "electron_affinity_eV": 2.15, "ionisation_energy_hse06_eV": 2.98, "electron_affinity_hse06_eV": 1.64, "work_function_eV": 2.18, "gap_at_face_eV": 0.0, "tensile_surface_stress_averaged_over_directions_N_per_m": 0.6, "outer_atoms_move_out_from_slab_middle_A": {"O": -0.1}, "moment_within_spheres_of_topmost_atoms_μB": {"Re": 0.06}, "their_moment_within_spheres_in_the_crystal_μB": {"Re": 0.32}}, "ground_state": {"method": "r²SCAN", "program": "dft", "energy_above_hull_meV_per_atom": 0, "magnetic_order": "antiferromagnetic"}, "notes_on_the_results": {"notes": ["The slab has no gap. That may be because its faces have states of their own, but also because its d or f electrons have filled other orbitals than in the crystal, so all its values are doubtful.", "HSE06 was run on a mesh that is coarse for a slab with no gap, so its band edges are less sure.", "The remaining notes are on the crystal's structure and ground state.", "Against the structure on which the magnetic orders were first compared, the lowest one's relaxation strains the crystal by up to 2.0% and shifts atoms by up to 0.07 Å.", "Without a U, the gap in r²SCAN of a compound with moments on an open d shell can be several times too narrow."]}, "run_times": {"this_property": ["The learned potential PET-OMat, first guess at the structure, which DFT may not use (32 atoms): 9 s on 4 vCPUs (Intel Xeon).", "The learned potential PET-OMat, screening and relaxations of candidate slabs, 4 runs: from 90 s (at most 96 atoms, 1 face) to 7.4 min (at most 96 atoms, 11 faces) on 16 vCPUs, summing to 17 min.", "r²SCAN relaxation in a fixed cell, 10 runs (spin-polarised, cell with vacuum): from 58 s (32 atoms, 16 k-points, 6 steps) to 9.2 min (96 atoms, 28 k-points, 8 steps) on 16 vCPUs (AMD EPYC), summing to 41 min.", "r²SCAN single point, 13 runs (spin-polarised): from 26 s (32 atoms, 20 k-points, cell with vacuum) to 11 min (96 atoms, 40 k-points, cell with vacuum) on 16 vCPUs, summing to 44 min.", "r²SCAN single point (32 atoms, 9 k-points, spin-polarised, cell with vacuum): 63 s on 4 vCPUs (Intel Xeon).", "r²SCAN single point with band energies, 2 runs (spin-polarised): 19 s (32 atoms, 54 k-points, bands at 1 k-point) and 3.2 min (64 atoms, 20 k-points, bands at 22 k-points, cell with vacuum) on 16 vCPUs (AMD EPYC).", "r²SCAN single point with band energies (32 atoms, 18 k-points, bands at 1 k-point, spin-polarised): 47 s on 4 vCPUs (Intel Xeon).", "HSE06 single point with band energies (32 atoms, 18 k-points, bands at 1 k-point, spin-polarised): 86 s on 16 vCPUs (AMD EPYC).", "HSE06 single point, 3 runs (spin-polarised, cell with vacuum): from 2.1 min (32 atoms, 9 k-points) to 12 min (64 atoms, 8 k-points) on 16 vCPUs (AMD EPYC), summing to 24 min.", "Together these used 35 vCPU-hours.", "These runs were for 4 cuts of its faces together."]}}